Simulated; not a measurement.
{"formula": "Ca4Ag2Sn", "space_group": "R-3m", "property": "orbital make-up of the electronic states", "method": {"name": "r²SCAN, with Löwdin's projections of the states", "program": "our DFT code", "known_error": "In our tests on 61 crystals, our DFT code and VASP agreed within 0.05 eV on a centre and 1 point on a share nine times in ten, but another choice of orbitals often changes a share by 10 to 60% of itself, and typically moves a centre by 0.1 eV, or by 0.3 for an early metal's d and 0.7 for a metal's p."}, "notes": ["Our DFT code projects the states on free atoms' orbitals, made orthogonal by Löwdin's method, and our own script averages over energy, so counts and shares are approximate.", "A shell's centre is the mean energy of the middle 80% of its filled states, over all its element's atoms, and its marks are the means around their 10% and 90% points. Its count includes its share of the bonds, so a formally empty shell has one too.", "Energies are from the Fermi level, and states are counted down to −12 eV, or −17 for Sn 5s and Sn 5p. A shell may have gaps between its marks, so its centre is a mean and needn't be a level. Weight in a distant band can pull a mark far out, and the centre too.", "Densities of states are of both spins, and are converged to about 5%, except beside narrow peaks and in dips. Those at the Fermi level are averaged over about 0.1 eV, so beside a steep edge they take in its tail.", "The rest of the states lies in shells that aren't named, such as most elements' outer s, or in no orbital, as between the atoms. Most metals' empty p shells aren't projected on, so their neighbours' counts and shares take in part of that weight.", "The empty d shell of Ca is projected on for the shares, and not for the counts.", "The d shell of Ca is wide enough to take in part of the neighbours' states, so its weight at the Fermi level can be too high.", "These states are calculated without spin–orbit coupling, which would split Sn 5p."], "values": {"filled_shells": {"Ag 4d": {"electrons_per_atom": 9.9, "centre_eV": -5.11, "lower_mark_eV": -5.2, "upper_mark_eV": -5.0}, "Sn 5s": {"electrons_per_atom": 1.7, "centre_eV": -7.26, "lower_mark_eV": -7.9, "upper_mark_eV": -3.5}, "Sn 5p": {"electrons_per_atom": 4.2, "centre_eV": -1.85, "lower_mark_eV": -4.0, "upper_mark_eV": -0.8}}, "states_at_the_fermi_level_per_eV_per_atom": 0.28, "mean_states_per_eV_per_atom_in_ranges_from_the_fermi_level": {"−1.5 to 0 eV": 0.49, "−0.3 to 0 eV": 0.29, "0 to 0.3 eV": 0.33, "0 to 1.5 eV": 0.7}, "shares_at_the_fermi_level_percent": {"Ca 3d": 54, "Sn 5p": 7, "Ag 4d": 2, "Sn 5s": 1, "the rest": 37}, "states_at_the_fermi_level_per_eV_per_atom_of_its_element": {"Ca 3d": 0.26, "Ag 4d": 0.015, "Sn 5s": 0.022, "Sn 5p": 0.13}}, "structure": {"cell": {"a": 5.24, "c": 25.544}, "sites": [["Ca", "6c", 0, 0, 0.1273], ["Ca", "6c", 0, 0, 0.3795], ["Ag", "6c", 0, 0, 0.2509], ["Sn", "3a", 0, 0, 0]], "relaxed_in": "r²SCAN", "starting_structure": "a calculated one from the Alexandria database"}, "ground_state": {"method": "r²SCAN", "program": "our DFT code", "energy_above_hull_meV_per_atom": 105, "magnetic_order": "none"}, "notes_on_the_results": {"notes": ["Within 1.5 eV of the Fermi level the density of states, per eV and atom and averaged over about 0.1 eV, is highest (1.04) at +1.45 eV. Within 1.5 eV of the Fermi level it is lowest (0.19) at −0.75 eV."]}, "run_times": {"this_property": ["Our DFT code, r²SCAN single point with density of states, 2 runs (7 atoms, 8×8×8 k-mesh, 15×15×15 k-mesh for the density of states): 24 to 27 s each on 16 vCPUs.", "Of these, the runs added for the analysis of the shells (methods run: r²SCAN) used 6.4 vCPU-minutes.", "Of these, the runs added for the analysis of the Fermi level (methods run: r²SCAN) used 7.2 vCPU-minutes.", "A calculation may also rest on runs that weren't added for it."]}}